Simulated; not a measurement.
{"formula": "PbB4O7", "space_group": "Pmn2_1", "property": "Seebeck coefficient against doping and temperature", "of": {"carriers": "electrons"}, "method": {"name": "Boltzmann equation at a constant relaxation time, on r²SCAN's bands with spin–orbit coupling", "program": "The DFT code and BoltzTraP2 26.3.1", "known_error": "In our only tests with gaps over 1 eV in r²SCAN, on three oxides and TiCoSb, whose gaps reach 2.2 eV, it fell short of all 14 measured coefficients, typically by a third. Our checks add no k-points between the lines that a note describes, so a value can occasionally be off by several times what they show, above all where many bands cross near an edge, as in a supercell."}, "notes": ["Each mass is that of one parabolic band with as many electrons and the same conductivity or Seebeck coefficient.", "The values without an axis are for grains of all orientations side by side.", "While one sign of carrier conducts, the coefficient depends on how the relaxation time changes with energy, and not on its length. The second set of values has scattering in proportion to the density of states, which in doped crystals missed measurements by more, nearly always falling short, and sometimes had the wrong sign.", "The highest power factor is sought among the dopings of 10¹⁷ to 10²¹ per cm³ that give the coefficient the carriers' own sign, and leave the Fermi level within 0.5 eV of the gap.", "Doping only moves the Fermi level in the static crystal's bands, which is crude at 10²¹ per cm³. Phonon drag and polarons are left out, and whether the crystal can be so doped or so heated isn't calculated.", "The remaining notes are on the crystal's structure and ground state.", "The gap in r²SCAN is typically 20 to 30% too narrow, by our tests.", "With spin–orbit coupling a gap in r²SCAN is usually too narrow, so it needn't be nearer the real one than the gap without."], "structure": {"cell": {"a": 10.858, "b": 4.46, "c": 4.249}, "sites": [["Pb", "2a", 0, 0.1962, 0], ["B", "4b", 0.1221, 0.6741, 0.4926], ["B", "4b", 0.2485, 0.8233, 0.9653], ["O", "2a", 0, 0.7641, 0.3852], ["O", "4b", 0.1367, 0.7304, 0.8245], ["O", "4b", 0.1446, 0.3609, 0.419], ["O", "4b", 0.2194, 0.872, 0.3197]], "relaxed_in": "r²SCAN", "starting_structure": "a measured one from the Crystallography Open Database"}, "values": {"net_doping_per_cm3": [1e+18, 1e+19, 1e+20, 1e+21], "seebeck_coefficient_microvolt_per_K": {"300 K": [-480, -285, -115, -15], "600 K": [-572, -375, -187, -47], "900 K": [-629, -432, -239, -82]}, "seebeck_coefficient_with_scattering_by_density_of_states_microvolt_per_K": {"300 K": [-429, -236, -73, 29], "600 K": [-514, -317, -130, 22], "900 K": [-567, -369, -176, -4]}, "seebeck_coefficient_by_axis_microvolt_per_K": {"a": {"300 K": [-483, -288, -119, -4], "600 K": [-575, -378, -190, null], "900 K": [-630, -432, -239, -75]}, "b": {"300 K": [-480, -285, -114, -27], "600 K": [-573, -376, -189, -64], "900 K": [-637, -439, -248, -101]}, "c": {"300 K": [-478, -283, -112, -15], "600 K": [-567, -370, -181, -37], "900 K": [-621, -423, -230, -67]}}, "conductivity_over_relaxation_time_1e18_per_ohm_m_s": {"300 K": [0.029, 0.29, 2.7, 15], "600 K": [0.025, 0.25, 2.3, 13], "900 K": [0.019, 0.19, 1.8, 10]}, "conductivity_over_relaxation_time_by_axis_1e18_per_ohm_m_s": {"a": {"300 K": [0.03, 0.3, 2.8, 16], "600 K": [0.026, 0.26, 2.5, null], "900 K": [0.021, 0.2, 1.9, 11]}, "b": {"300 K": [0.028, 0.28, 2.6, 15], "600 K": [0.024, 0.24, 2.2, 13], "900 K": [0.019, 0.19, 1.8, 11]}, "c": {"300 K": [0.029, 0.29, 2.6, 13], "600 K": [0.024, 0.24, 2.2, 11], "900 K": [0.018, 0.18, 1.7, 9.1]}}, "fermi_level_above_the_conduction_band_bottom_eV": {"300 K": [-0.08, -0.02, 0.07, 0.3], "600 K": [-0.22, -0.1, 0.04, 0.27], "900 K": [-0.39, -0.21, -0.02, 0.23]}, "conductivity_mass_in_electron_masses": {"300 K": [0.97, 0.98, 1.1, 1.9], "600 K": [1.1, 1.1, 1.2, 2.2], "900 K": [1.5, 1.5, 1.6, 2.7]}, "seebeck_mass_in_electron_masses": {"300 K": [0.9, 0.91, 0.92, 0.5], "600 K": [0.92, 0.92, 0.92, 0.79], "900 K": [0.96, 0.96, 0.96, 0.96]}, "highest_power_factor_over_relaxation_time_1e10_W_per_m_K2_s": {"300 K": 3.6, "600 K": 8.3, "900 K": 11}, "doping_at_that_power_factor_per_cm3": {"300 K": 7e+19, "600 K": 1e+20, "900 K": 2e+20}, "seebeck_coefficient_at_that_power_factor_microvolt_per_K": {"300 K": -137, "600 K": -159, "900 K": -174}, "gap_of_these_bands_eV": 4.22}, "ground_state": {"method": "r²SCAN", "program": "dft", "energy_above_hull_meV_per_atom": 0, "magnetic_order": "none"}, "notes_on_the_results": {"notes": ["The bands have a gap of 4.22 eV, against a gap of 4.80 eV without spin–orbit coupling.", "Within 0.3 eV of their bottom, the conduction bands have minima at Γ (one valley).", "The sums count the calculated bands' states within 1.2 eV of the band edges, with BoltzTraP2's limit on the Fermi function's argument (fd._FD_XMAX) set to 60. For the second set, our script finds the mean squared velocity at each energy in bins of 0.005 meV, on up to eight randomly shifted k-meshes.", "BoltzTraP2 interpolated the bands from 693 k-points that symmetry leaves distinct, and misses further points near the edges by about 1 meV. The crystal's lattice planes lie up to 10.9 Å apart, so each k-point near a band edge was put on a line of 16 across the zone, at right angles to those planes. As a check, the sums were repeated with lines of half as many, and with a Fourier series that is smoother from one line to the next, each time with other random shifts. That changes the given tables of Seebeck coefficients and conductivities by 5% or less, with a coefficient's size taken as at least 86 μV/K and at most 500. Any that it changes by over 5%, or doesn't give, is null, as is an axis's coefficient wherever its conductivity is. So is any mass or power factor that rests on one, or itself changes by over 10%, or whose best doping isn't settled."]}, "run_times": {"this_property": ["r²SCAN+SOC single point with band energies, 2 runs (24 atoms, 60 k-points): 56 s (bands at 139 k-points) and 66 s (bands at 48 k-points) on 16 vCPUs.", "r²SCAN+SOC single point with band energies, 3 runs (24 atoms, 60 k-points, bands at 184 k-points): 2.6 to 6.6 min each on 16 vCPUs (Intel Xeon), summing to 13 min.", "BoltzTraP2, band interpolation and Boltzmann transport, 3 runs (24 atoms, 16 bands): from 20 s (385 irreducible k-points) to 30 s (693 irreducible k-points) on 4 vCPUs (AMD EPYC), summing to 76 s.", "BoltzTraP2, band interpolation and search for valleys (24 atoms, 16 bands, 147 irreducible k-points): 3 s on 4 vCPUs (AMD EPYC).", "Together these used 4.1 vCPU-hours."]}}